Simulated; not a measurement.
{"title": "Cl* + H* → HCl(g), at two bonded surface atoms (Al–Cl and N–H) on AlN(11-20)", "sort": "recombinative desorption", "process": "epitaxy on AlN from the vapour, or its doping, pretreatment or contamination", "equation": "Cl* + H* → HCl(g)", "surface": "AlN(11-20): the unreconstructed a-plane. It is clean but for the reacting site. The site is two bonded surface atoms (Al and N), of which the first bears Cl and the second H. In the equation, * marks a group on the surface.", "series": [{"series": "recombinative desorption, as the reaction changes (crystal: AlN; face: (11-20); cover of the other sites: none; site: two bonded surface atoms)", "what_changes": "the reaction", "here": "Cl* + H* → HCl(g), at two bonded surface atoms (Al–Cl and N–H)"}, {"series": "recombinative desorption, as the face changes (reaction: Cl* + H* → HCl(g); crystal: AlN; cover of the other sites: none; at two bonded surface atoms (Al–Cl and N–H))", "what_changes": "the face", "here": "(11-20)"}, {"series": "recombinative desorption, as the crystal changes (reaction: Cl* + H* → HCl(g); face: (11-20); cover of the other sites: none; site: two bonded surface atoms)", "what_changes": "the crystal", "here": "AlN, at two bonded surface atoms (Al–Cl and N–H)"}], "method": {"slab": "The slab has 5 atomic layers, and was built at the bulk's r²SCAN+rVV10 lattice constants. Its lowest layer is held, as is the underside's ending of H. The top's reconstruction and cover were chosen, and weren't tested against others. For this record DFT relaxed all but the 32 held atoms of the slab's 98 (Al₄₀N₄₀H₁₇Cl), in a periodic cell of 10.75 by 9.95 Å at 90° (1.07 nm²) that is 22.5 Å high. Any DFT that went into making the slab beforehand, as for its lattice constants, was done in our DFT code, another plane-wave PAW code.", "dft": "Plane-wave PAW DFT in VASP 6.6.1, with a cutoff of 500 eV, a 2×2 mesh of k-points shifted from Γ by 0.5 and 0.5 of a step, Gaussian smearing of 0.02 eV and a dipole correction. Each gas is one molecule in a box, at the same cutoff. The PAW datasets are VASP's Al, Cl_h, H_GW and N_GW_new, whose projectors are applied in real space on slabs. Structures were converged on r²SCAN+rVV10's own forces, to 0.03 eV/Å unless a doubt says otherwise, by our optimiser, in which a learned potential only chooses the next point. Each energy is then a single point from a fresh start, with its total moment held at a whole number. Where a closed shell on a slab had orbitals that polarise easily, or a narrow gap, a start with opposed moments was tried too, and a triplet if that won, if the gap was narrow or, in r²SCAN+rVV10, if one atom had filled and empty levels close together. A molecule with a small gap was tried at other total moments. Other methods began from r²SCAN+rVV10's moments, and on a slab kept an open shell's total. The lowest state is given, and that search can miss a lower one. The values in HSE06-D3(BJ), rev-vdW-DF2 and RPBE are such single points on r²SCAN+rVV10's structures, and not those methods' own minima or saddles. RPBE has no dispersion term, so can put a state that dispersion binds, as it does a large adsorbed molecule, far too high. Short launches in RPBE start each run, seed its spins, and print the charges of r²SCAN+rVV10's orbitals, which they then hold still. Their energies and forces, of which VASP can warn, aren't used.", "search": "Paths were searched with the potential PET-MAD (PET-MAD-S 1.6, learned from r²SCAN without spin), with D3(BJ) added. From 1 choice of reacting atoms it relaxed 95 poses with the bonds half made, tried to climb from 2 of them to saddles, and drove the bonds from 10 other starts, and found 10 paths, repeats included. 3 of the lowest paths were then tried in DFT. The record gives one that runs downhill from the gas if there is one, and otherwise the lowest, preferring those without side reactions. A lower path, or another reaction altogether, may exist.", "zero_point_terms": "They are harmonic, from the vibrations of 8 atoms at and around the reacting bonds, with all the others held. Each is for r²SCAN+rVV10's own states, and needn't suit a method whose value is between others. DFT's are from central differences of 0.03 Å, which soften the turning of an X–H, so that a free H₂'s or HF's reads up to about 200i cm⁻¹. "}, "known_errors": ["This sort of step missed our check against measurements. Against 6 measured barriers to the desorption of H₂ from Si, Ge and diamond, and of HCl and HBr from Ge, with zero-point terms added and the lowest of our mechanisms for each, r²SCAN+rVV10 was off by 0.33 eV on average (15% of their mean size), and too high in 4. On the same structures the error was 0.34 eV (15%) in HSE06-D3(BJ), 0.43 eV (19%) in rev-vdW-DF2, 0.49 eV (21%) in RPBE. Of 8 differences over 0.3 eV between those cases, r²SCAN+rVV10 had the right sign in 8, and was off by 0.63 eV (39%) on average. Most of the references rest on desorption peaks with an assumed prefactor, and are uncertain by about 15%. The largest misses, on diamond, are each for one mechanism. These checks, and any counts of repeated searches, are from calculations in our DFT code, another code. On our DFT code's structures for 81 cases, VASP's barriers and energies differed from that code's by a mean 0.016 eV in r²SCAN+rVV10 (1.4% of their mean size), by 0.009 eV or less in HSE06-D3(BJ) and RPBE (under 1%), and by 0.031 eV in rev-vdW-DF2 (3%). In the 38 quickest of 64 cases that were repeated whole, r²SCAN+rVV10's values differed by a median 0.013 eV (1%). But three of those searches ended with another path or site, and had values up to fourfold, or 1.5 eV, apart.", "In 94 random steps of this kind, a second search with two to four times the tries found a path more than 0.1 eV lower, or one with no barrier, in 6, where barriers averaged 1.0 eV. Six slower ones hadn't ended, and neither search can find a mechanism that wasn't among its routes.", "In our DFT code, a finer k-mesh moved barriers and reaction energies by under 0.01 eV on average (under 1%), and by 0.17 eV at most.", "Energies are electronic ones, extrapolated to no smearing, with no zero-point, thermal or entropy terms and no spin–orbit coupling. They hold for this slab and coverage, and the slab's size wasn't varied for this case."], "doubts": ["Some of these results are doubtful; see the notes after them."], "reacting_bonds": {"site_and_mechanism": "the two groups join and leave", "bonds_to_form": ["Cl98–H97"], "bonds_to_break": ["N7–H97"], "bonds_free_to_break_or_stay": ["Al10–Cl98"]}, "outcome": "No saddle was found. The atoms were dragged into the product's bonding, and fell out of it when they were let go. So as far as it was followed, the step needs only the rise to the products apart. The rest of the way to the gas wasn't calculated.", "values": [{"quantity": "rise with no saddle", "definition": "The energy of the products apart less that of the surface before the step. r²SCAN+rVV10 found no saddle on the way. The other methods didn't test for one.", "eV": {"r²SCAN+rVV10": 2.67, "HSE06-D3(BJ)": 2.71, "rev-vdW-DF2": 2.46, "RPBE": 2.03}, "agreement": "The slab's 3 methods with dispersion span 0.25 eV, or 9% of r²SCAN+rVV10's value.", "zero_point_term_to_add_eV": {"r²SCAN+rVV10": -0.14}}, {"quantity": "reaction energy", "definition": "The energy of the products apart less that of the surface before the step. It's negative where the step releases energy. The surface after is the lowest of 2 relaxed forms.", "eV": {"r²SCAN+rVV10": 2.67, "HSE06-D3(BJ)": 2.71, "rev-vdW-DF2": 2.46, "RPBE": 2.03}, "agreement": "The slab's 3 methods with dispersion agree on the sign, and span 0.25 eV, or 9% of r²SCAN+rVV10's value. RPBE, without dispersion, has the same sign as r²SCAN+rVV10.", "zero_point_term_to_add_eV": {"r²SCAN+rVV10": -0.14}}], "notes": ["HSE06-D3(BJ)'s exact exchange is on VASP's coarser grid (PRECFOCK = Fast). "], "states": {"about": "All of these are r²SCAN+rVV10's, unless a key names another method. An atom's number is its place in the cell, and a bonded neighbour is any atom within about 1.3 times the sum of the covalent radii, which at a saddle can be a mere contact. Energies count from the surface before the step, with any arriving gas far away. Stiff vibrations are the harmonic ones above 1300 cm⁻¹, of the atoms around the reacting bonds alone. A slab's gap and edges are those of the whole thin slab at its k-points, surface states and underside included, so they aren't the material's own. Those points omit Γ, so they can overstate even the slab's gap, and serve only to compare states. Where a molecule has no bound empty level, its LUMO is a state of its box. The dipole is the whole cell's, and is positive where its positive end is on top. Bader's charges are from VASP's smooth valence density, in basins that critic2 found, and in tests lay up to 0.23 e from those of our DFT code (about 6% of Si's, and 10% of H's). ", "in_order": [{"state": "the surface before the step", "is": "a minimum", "energy_eV": 0.0, "lengths_Å": {"Cl98–H97": 3.21, "N7–H97": 1.02, "Al10–Cl98": 2.14}, "stiff_vibrations_per_cm": [3434], "bonded_neighbours_Å": {"N7": "H97 1.02, Al5 1.85, Al25 1.92, Al10 1.97", "Al10": "N12 1.81, N24 1.91, N7 1.97, Cl98 2.14", "H97": "N7 1.02", "Cl98": "Al10 2.14"}, "bader_charges_e": {"N7": -2.05, "Al10": 2.41, "H97": 0.43, "Cl98": -0.84}, "gap_eV": {"r²SCAN+rVV10": 3.58, "HSE06-D3(BJ)": 4.35}, "band_edges_from_the_vacuum_eV": {"r²SCAN+rVV10": {"highest_filled": -6.22, "lowest_empty": -2.64}, "HSE06-D3(BJ)": {"highest_filled": -6.75, "lowest_empty": -2.4}}, "dipole_e_Å": 0.48}, {"state": "the path's start", "is": "a minimum", "energy_eV": 0.0, "lengths_Å": {"Cl98–H97": 3.2, "N7–H97": 1.02, "Al10–Cl98": 2.14}}, {"state": "the path's end", "is": "no minimum, but the point to which the atoms were dragged", "energy_eV": 2.51, "lengths_Å": {"Cl98–H97": 1.28, "N7–H97": 3.2, "Al10–Cl98": 3.98}}, {"state": "the surface after the step", "is": "a minimum", "bonded_neighbours_Å": {"N7": "Al5 1.78, Al10 1.79, Al25 1.85", "Al10": "N12 1.78, N7 1.79, N24 1.85"}, "bader_charges_e": {"N7": -2.34, "Al10": 2.34}, "gap_eV": {"r²SCAN+rVV10": 4.03, "HSE06-D3(BJ)": 4.75}, "band_edges_from_the_vacuum_eV": {"r²SCAN+rVV10": {"highest_filled": -6.06, "lowest_empty": -2.03}, "HSE06-D3(BJ)": {"highest_filled": -6.55, "lowest_empty": -1.8}}, "dipole_e_Å": 0.78}, {"state": "the leaving gas", "is": "a molecule of HCl", "lengths_Å": {"Cl98–H97": 1.28}, "stiff_vibrations_per_cm": [2971], "bonded_neighbours_Å": {"H97": "Cl98 1.28", "Cl98": "H97 1.28"}, "bader_charges_e": {"H97": 0.29, "Cl98": -0.29}, "homo_lumo_gap_eV": {"r²SCAN+rVV10": 7.79, "HSE06-D3(BJ)": 8.31}}]}, "structures": {"about": "Positions in Å of the reacting groups and the atoms that hold them, with the vacuum along +z. The slab is periodic in its plane, so two bonded atoms may be printed a cell apart. The minima and saddles are r²SCAN+rVV10's.", "the path's start": "Al5 4.65 2.51 13.30; N7 4.49 4.34 13.50; Al10 6.32 5.06 13.61; N12 6.23 6.86 13.45; N24 7.14 4.39 12.01; Al25 3.57 5.01 11.95; H97 4.04 4.62 14.37; Cl98 7.03 4.43 15.53", "the surface after the step": "Al5 4.64 2.59 13.32; N7 4.48 4.36 13.48; Al10 6.11 5.08 13.32; N12 6.27 6.85 13.48; N24 7.17 4.39 11.96; Al25 3.57 4.98 11.99"}, "notes_on_the_results": {"doubts": ["Another proposed path, which might be lower, came to nothing in DFT. It reacted in another way first."]}, "run_times": ["relaxations with the learned potential PET-MAD and D3(BJ) (98 atoms): 44 s on 8 vCPUs (AMD EPYC).", "search for the step's paths with the learned potential PET-MAD and D3(BJ) (98 atoms): 2,226 s on 16 vCPUs (AMD EPYC).", "r²SCAN+rVV10 relaxation in VASP, with the learned potential PET-MAD choosing the steps, 3 runs (96 to 98 atoms): 233 to 436 s each on 32 vCPUs (AMD EPYC).", "r²SCAN+rVV10 single point in VASP, after a rough start in RPBE, 6 runs (96 to 98 atoms): 205 to 354 s each on 32 vCPUs (AMD EPYC, Intel Xeon).", "r²SCAN+rVV10 search for saddles and their ends in VASP, with the learned potential PET-MAD choosing the steps (98 atoms): 10,016 s on 32 vCPUs (AMD EPYC).", "r²SCAN+rVV10 relaxation of a molecule in VASP, with the learned potential PET-MAD choosing the steps (2 atoms): 65 s on 8 vCPUs (AMD EPYC).", "r²SCAN+rVV10 single point of a molecule in VASP, after a rough start in RPBE (2 atoms): 94 s on 8 vCPUs (AMD EPYC).", "rev-vdW-DF2 single point of a molecule in VASP, after a rough start in RPBE (2 atoms): 34 s on 8 vCPUs (AMD EPYC).", "RPBE single point of a molecule in VASP, after a rough start in RPBE (2 atoms): 19 s on 8 vCPUs (AMD EPYC).", "HSE06-D3(BJ) single point of a molecule in VASP, after a rough start in RPBE (2 atoms): 26 s on 8 vCPUs (AMD EPYC).", "rev-vdW-DF2 single point in VASP, after a rough start in RPBE, 2 runs (96 to 98 atoms): 142 to 207 s each on 16 vCPUs (AMD EPYC, Intel Xeon).", "RPBE single point in VASP, after a rough start in RPBE, 2 runs (96 to 98 atoms): 193 to 199 s each on 16 vCPUs (AMD EPYC).", "HSE06-D3(BJ) single point in VASP, after a rough start in RPBE, 2 runs (96 to 98 atoms): 686 to 1,228 s each on 32 vCPUs (AMD EPYC).", "r²SCAN+rVV10 force constants by finite differences in VASP, 2 runs (96 to 98 atoms): 2,506 to 4,116 s each on 32 vCPUs (AMD EPYC).", "r²SCAN+rVV10 force constants by finite differences in VASP (2 atoms): 282 s on 8 vCPUs (AMD EPYC)."]}